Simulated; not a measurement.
{"formula": "BaNiIn3", "space_group": "I4mm", "property": "optical response and colour of a metal", "method": {"name": "r²SCAN", "program": "dft", "known_error": "In our tests on 21 metals, its reflectance near 633 nm missed the measured one by 4 percentage points in the median, but by 19 to 28 in copper, TiN and AuAl₂, and in an earlier test by 38 in VN."}, "notes": ["The spectrum is that of independent particles, without local fields or spin–orbit coupling. The free electrons' damping isn't calculated, but taken as 0.1 eV. The transitions between bands are smeared by 0.1 eV, and their lifetimes, which would smooth peaks and dips, are left out.", "A reflectance is a flat surface's at normal incidence, and the colour is that of its mirror reflection in daylight. They and ε are means over polarisations. The film is free-standing and has that mean ε, and the sunlight is AM1.5G. The sphere is far smaller than the wavelength, and a value for a range is a mean over photon energy.", "The lowest plasmon is taken as the first energy at which ε₁ rises through zero with an ε₂ under 2, or under 5 if that zero is sharp. The strongest peak of energy loss can lie far higher. Over 8 eV ε₁ often grazes zero, so the plasmon can be many eV wide, and another zero could have counted. Its energy hasn't been tested against measurement."], "structure": {"cell": {"a": 4.77, "c": 11.347}, "sites": [["Ba", "2a", 0, 0, 0], ["Ni", "2a", 0, 0, 0.3622], ["In", "2a", 0, 0, 0.5893], ["In", "4b", 0, 0.5, 0.263]], "relaxed_in": "r²SCAN", "starting_structure": "a guess, made by putting other elements into a known structure and scaling its cell"}, "values": {"unscreened_plasma_energy_of_free_electrons_eV": 4.62, "least_unscreened_plasma_energy_over_polarisations_eV": 4.27, "polarisation_of_plasmon_and_onset": "across c", "lowest_plasmon_eV": 10.79, "interband_onset_eV": null, "reflectance_percent": {"450 nm": 51, "550 nm": 51, "633 nm": 54, "650 nm": 55}, "permittivity_at_633_nm": {"ε1": -2.9, "ε2": 15}, "interband_ε2": {"0.5 eV": 42, "0.75 eV": 40, "1 eV": 29, "1.25 eV": 23, "1.5 eV": 20, "2 eV": 15, "3 eV": 12, "5 eV": 5.8}, "plasmonic_quality_−ε1/ε2_at_633_nm": 0.19, "colour_CIELAB": {"L*": 77, "a*": 2, "b*": 0, "C*": 2}, "sunlight_absorbed_by_an_opaque_piece_percent": 40, "daylight_through_a_10_nm_film_percent": 30, "width_of_hyperbolic_range_eV": 0.0, "absorption_of_a_small_sphere_in_water_um2_per_um3": {"400 to 700 nm": 19, "700 to 1350 nm": 6.3}, "mean_interband_ε2_from_800_to_2500_nm": 30}, "ground_state": {"method": "r²SCAN", "program": "dft", "energy_above_hull_meV_per_atom": 90, "magnetic_order": "none"}, "notes_on_the_results": {"notes": ["The free electrons' plasma energy is 4.62 eV (4.8 across c and 4.3 along c). The plasmon is given for light polarised across c, where the crystal conducts best. With the transitions between bands, the lowest plasmon lies at 10.79 eV, where that polarisation's ε₁ rises through zero and ε₂, with the free electrons' part, is 0.49.", "For light polarised across c, the ε₂ of the transitions between bands is already over 1 at 0.3 eV, the lowest energy that is looked at, so no onset is given. A clear window, in which it stays under 1 just above the plasmon, is looked for only where the plasmon lies under 5 eV.", "At 633 nm, depending on the polarisation, it reflects 55% across c and 51% along c, a contrast of 3 points by the unrounded values.", "The absorption of a small sphere of it in water has no strong, clear peak between 0.5 and 5 eV, but rises to 92 μm² per μm³ by 5 eV. The sphere's plasmon needs ε₁ near −3.5 and a small ε₂.", "From 3.60 eV to 4.25 eV, ε₁ is negative for one polarisation and positive for another, and that is the widest of several such stretches. But to count as hyperbolic it has to be larger in size than ε₂ in both, and no such range is 0.05 eV wide. Within that stretch it comes nearest at 4.12 eV, where ε is −4.0 + 7.1i across c and 0.65 + 9.8i along c."]}, "run_times": {"this_property": ["r²SCAN single point with independent-particle optics (5 atoms, 512 k-points, 82 bands, k·p interpolation between the k-points): 50 s on 4 vCPUs (AMD EPYC)."]}}